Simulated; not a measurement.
{"formula": "Zr3O3N2", "space_group": "Cmc2_1", "property": "Pockels effect", "method": {"name": "r²SCAN perturbation theory for χ⁽²⁾, the Raman tensors, the Born charges and the vibrations at Γ, in a clamped cell at 0 K and at low optical frequency", "program": "The DFT code, with our own scripts for combining those by Veithen, Gonze and Ghosez's formula", "known_error": "In our tests on ten bulk crystals with gaps over 1.5 eV in r²SCAN, a main entry was typically 16% from the measured one and 0.6 to 1.3 times it, but three or four times off against films of AlN and GaN, and other entries were rougher."}, "notes": ["r is in Voigt's notation, with x, y and z along a, b and c. Symmetry gives the entries that aren't listed, and all change sign in the inverted crystal.", "Each largest value is over all polarisations of the light and directions of the field. The field's sense, which isn't given, is the one that makes r positive, and its parts' signs follow that.", "A field E changes the refractive index n by −n³rE/2.", "The remaining notes are on the crystal's structure and ground state.", "The gap in r²SCAN is typically 20 to 30% too narrow, by our tests."], "structure": {"cell": {"a": 3.966, "b": 10.741, "c": 10.794}, "sites": [["Zr", "4a", 0, 0.1352, 0], ["Zr", "4a", 0, 0.1372, 0.3839], ["Zr", "4a", 0, 0.1841, 0.69], ["O", "4a", 0, 0.0433, 0.822], ["O", "4a", 0, 0.245, 0.1793], ["O", "4a", 0, 0.308, 0.5203], ["N", "4a", 0, 0.048, 0.5524], ["N", "4a", 0, 0.2924, 0.8636]], "relaxed_in": "r²SCAN", "starting_structure": "a calculated one from the Materials Project"}, "values": {"largest_r_pm_per_V": 4.49, "largest_n3r_pm_per_V": 52.1, "largest_n3r_over_the_permittivity_along_the_field_pm_per_V": 2.45, "of_the_largest_r": {"light_polarised": "along a", "field": "along c", "electrons_part_pm_per_V": 0.97, "ions_part_pm_per_V": 3.52, "clamped_permittivity_along_the_field": 24.2, "vibrations_that_give_most": [{"frequency_cm-1": 336, "part_pm_per_V": 2.78, "kinetic_energy": "54% on O, 28% on Zr and 18% on N"}, {"frequency_cm-1": 554, "part_pm_per_V": 0.61, "kinetic_energy": "64% on N and 32% on O"}]}, "of_the_largest_n3r_over_the_permittivity": {"light_polarised": "at θ = 57° from z and φ = 0° from x", "field": "at θ = 63° from z and φ = 0° from x", "refractive_index": 2.285, "r_pm_per_V": 3.5, "electrons_part_pm_per_V": 0.95, "ions_part_pm_per_V": 2.55, "clamped_permittivity_along_the_field": 17.0, "vibrations_that_give_most": [{"frequency_cm-1": 442, "part_pm_per_V": 0.91, "kinetic_energy": "64% on O, 21% on N and 15% on Zr"}, {"frequency_cm-1": 336, "part_pm_per_V": 0.7, "kinetic_energy": "54% on O, 28% on Zr and 18% on N"}]}, "r_pm_per_V": {"r13": 4.49, "r51": 2.67, "r33": -0.74, "r42": 0.63, "r23": -0.34}, "electrons_parts_pm_per_V": {"r13": 0.97, "r51": 0.91, "r33": -0.77, "r42": -0.2, "r23": -0.19}, "ions_parts_pm_per_V": {"r13": 3.52, "r51": 1.76, "r33": 0.04, "r42": 0.82, "r23": -0.15}, "refractive_indices_for_light_polarised": {"along a": 2.263, "along b": 2.395, "along c": 2.339}}, "ground_state": {"method": "r²SCAN", "program": "dft", "energy_above_hull_meV_per_atom": 67, "magnetic_order": "none"}, "notes_on_the_results": {"notes": ["The electrons' response keeps r²SCAN's own gap, which is about 3.3 eV on its k-mesh, though a mesh can miss the band edges. The cell is clamped, as above its acoustic resonances, so the part that a piezoelectric strain adds is left out.", "The product n³r is largest for about the same light and field as r.", "The remaining notes are on the crystal's structure and ground state.", "Another structure of this formula, one from the Materials Project in space group Cm, lies 64 meV per atom below the crystal."]}, "run_times": {"this_property": ["r²SCAN DFPT Raman tensors and χ⁽²⁾ with their ground state (16 atoms, 12 k-points, 48-point k-mesh for the density and further k-points of its own for the field's response): 80 s on 16 vCPUs (AMD EPYC).", "r²SCAN DFPT Γ-point phonons, permittivity and Born charges with their ground state (16 atoms, 48 k-points, further k-points of its own for the field's response): 32 s on 16 vCPUs (AMD EPYC).", "Together these used 30 vCPU-minutes."]}}